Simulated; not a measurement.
{"formula": "BaSrO2", "space_group": "R-3m", "property": "electronic permittivity and Born charges", "method": {"name": "HSE06 perturbation theory, with the ions held, on the structure from r²SCAN", "program": "dft", "known_error": "In our tests of HSE06 on 19 crystals without moments, the electronic permittivity was typically 2% from the measured one, and at worst 35% too low."}, "notes": ["The indices and the reflectance, at normal incidence, hold well below the gap and above the vibrations, and the polarisability is by Clausius and Mossotti's relation. A single permittivity is a mean over directions, and the single index and the reflectance follow from the mean electronic permittivity. The principal indices are listed lowest first, and the birefringence is their spread.", "Tensors have x along a and y in the plane of a and b, and a Born tensor is that of the atom at its site's listed position, with a row for each direction of the field.", "The structure's stability wasn't tested in HSE06.", "The remaining notes are on the crystal's structure and ground state.", "The gap in r²SCAN is typically 20 to 30% too narrow, by our tests."], "caution": "The crystal's structure or ground state is in some doubt; see the notes after the results.", "structure": {"cell": {"a": 3.775, "c": 18.621}, "sites": [["Ba", "3a", 0, 0, 0], ["Sr", "3b", 0, 0, 0.5], ["O", "6c", 0, 0, 0.2448]], "relaxed_in": "r²SCAN", "starting_structure": "a calculated one from the Materials Project"}, "values": {"electronic_permittivity": 3.55, "refractive_index": 1.88, "principal_refractive_indices": [1.884, 1.885, 1.885], "birefringence": 0.001, "reflectance_below_the_gap": 0.094, "electronic_polarisability_Å3_per_formula_unit": 8.41, "electronic_permittivity_tensor": [[3.55, 0, 0], [0, 3.55, 0], [0, 0, 3.55]], "born_charges_e": [{"site": "Ba", "mean": 2.65, "tensor": [[2.66, 0, 0], [0, 2.66, 0], [0, 0, 2.64]]}, {"site": "Sr", "mean": 2.44, "tensor": [[2.41, 0, 0], [0, 2.41, 0], [0, 0, 2.49]]}, {"site": "O", "mean": -2.55, "tensor": [[-2.54, 0, 0], [0, -2.54, 0], [0, 0, -2.57]]}]}, "ground_state": {"method": "r²SCAN", "program": "dft", "energy_above_hull_meV_per_atom": 23, "magnetic_order": "none"}, "notes_on_the_results": {"notes": ["The remaining notes are on the crystal's structure and ground state.", "Learned potentials relaxed some other structures of this formula and put them higher, and DFT didn't calculate them, so one may still be lower."]}, "run_times": {"this_property": ["HSE06 single point (4 atoms, 32 k-points): 5 s on 16 vCPUs (AMD EPYC).", "HSE06 DFPT permittivity and Born charges with their ground state (4 atoms, 32 k-points, 256-point k-mesh for the field's response in a reduced basis, 400-point k-mesh for the sum of the electric susceptibility, 48-point k-mesh for the exact exchange in that response): 3.7 min on 16 vCPUs (AMD EPYC).", "Together these used 61 vCPU-minutes."]}}